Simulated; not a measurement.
{"formula": "Ag2Au5Ge2", "space_group": "P-1", "property": "relaxed structure and formation energy", "method": {"name": "r²SCAN", "program": "dft", "known_error": "On alloys and other crystals with few anions or none in our tests, it missed measured formation enthalpies by 0.05 eV per atom and volumes by 1.5% on average. Its competing phases and elements may have used any of our builds. Put on one zero, their energies agreed within 0.13 meV per atom in nine of ten, but about one magnetic run in fifty ended in another state."}, "notes": ["DFT took every step of the relaxation. No distortion of lower symmetry was looked for, except any that an order of spins or orbitals brings, so the crystal may be unstable against one.", "The values with spin–orbit coupling rest on a further run, with no atom moved. All the others leave it out.", "The hull is built from a list of measured and predicted phases of these elements, in the same method. Most of those were relaxed by a learned potential and then loosely by DFT, which in a few left the potential's cell as it was.", "In our tests the cohesive energies of 22 transition metals missed by 0.4 eV per atom on average, and a compound carries its elements' errors in proportion.", "The states at the Fermi level are averaged over about 0.1 eV.", "A label such as Au1 counts that element's sites, in the structure's order.", "The formation energy is relative to fcc Ag, fcc Au and diamond Ge.", "Our list of phases has no other structure of this formula, so none was compared."], "caution": "Some of these results are doubtful; see the notes after them.", "values": {"formation_energy_eV_per_atom": 0.073, "energy_above_hull_meV_per_atom": 122, "cohesive_energy_eV_per_atom": 3.33, "band_gap_eV": 0.0, "states_at_fermi_level_per_eV_per_atom": 0.21, "unenhanced_sommerfeld_coefficient_mJ_per_K2_per_mol_of_atoms": 0.49, "density_g_per_cm3": 13.61, "volume_Å3_per_atom": 18.24, "magnetic_order": "none", "formation_energy_with_spin_orbit_eV_per_atom": 0.071, "band_gap_with_spin_orbit_eV": 0.0, "states_at_fermi_level_with_spin_orbit_per_eV_per_atom": 0.21, "dimensions_of_bonding": 3, "is_polar": false, "nearest_neighbours_Å": {"Au–Ge": 2.6, "Ag–Ge": 2.83}, "neighbours": {"Ag": "2 Ge at 2.83 and 2.87 Å, 8 Au at 2.84 to 3.13 Å and 1 Ag at 2.88 Å", "Au1": "4 Ge (2 at 2.81 and 2 at 3.23 Å), 2 Ag at 2.86 Å and 8 Au at 2.87 to 3.20 Å", "Au2": "3 Ge (1 at 2.64, 1 at 2.68 and 1 at 2.77 Å), 4 Ag at 2.84 to 3.13 Å and 4 Au at 2.86 to 2.98 Å", "Au3": "2 Ge at 2.60 and 2.77 Å, 6 Au at 2.82 to 3.20 Å and 3 Ag (1 at 2.95, 1 at 2.98 and 1 at 3.01 Å)", "Ge": "7 Au (6 at 2.60 to 2.81 and 1 at 3.23 Å) and 2 Ag at 2.83 and 2.87 Å"}, "shortest_distances_of_other_pairs_Å": {"Ge–Ge": 3.77}, "lowest_mixture_of_other_formulas": [{"formula": "AgAu3", "space_group": "Pm-3m", "share_of_atoms": 0.593, "formation_energy_eV_per_atom": -0.06, "structure_is_from": "the Materials Project"}, {"formula": "Ge", "share_of_atoms": 0.222}, {"formula": "Ag2Au3", "space_group": "P4/m", "share_of_atoms": 0.185, "formation_energy_eV_per_atom": -0.071, "structure_is_from": "OQMD"}], "energy_above_that_mixture_meV_per_atom": 122, "lower_form_from_a_second_start": {"space_group": "P-1", "cell": {"a": 6.142, "b": 5.657, "c": 6.659, "alpha": 55.96, "beta": 72.64, "gamma": 59.67}, "sites": [["Ag", "2i", 0.2893, 0.9324, 0.6029], ["Au", "1a", 0, 0, 0], ["Au", "2i", 0.1471, 0.495, 0.6339], ["Au", "2i", 0.302, 0.3693, 0.0771], ["Ge", "2i", 0.63, 0.2021, 0.7599]]}}, "structure": {"cell": {"a": 4.733, "b": 5.277, "c": 7.455, "alpha": 72.2, "beta": 88.5, "gamma": 68.5}, "sites": [["Ag", "2i", 0.1395, 0.795, 0.6818], ["Au", "1a", 0, 0, 0], ["Au", "2i", 0.2232, 0.5707, 0.3745], ["Au", "2i", 0.3116, 0.3429, 0.0655], ["Ge", "2i", 0.3762, 0.1889, 0.7394]], "relaxed_in": "r²SCAN", "before_relaxation": {"source": "a calculated one from the Alexandria database", "space_group": "P-1", "cell": {"a": 4.713, "b": 5.33, "c": 7.59, "alpha": 73.91, "beta": 88.8, "gamma": 67.68}, "sites": [["Ag", "2i", 0.1261, 0.7969, 0.6803], ["Au", "1a", 0, 0, 0], ["Au", "2i", 0.2225, 0.5624, 0.3743], ["Au", "2i", 0.3155, 0.3452, 0.0607], ["Ge", "2i", 0.3921, 0.1802, 0.7366]]}}, "notes_on_the_results": {"notes": ["Started from a learned potential's guess instead, DFT relaxes the crystal into another form, with space group P-1 and 18.39 Å³ per atom, which is 12 meV per atom lower, and which the energy above the hull doesn't count.", "Neighbours in that form: Ag has 2 Ge at 2.76 and 3.21 Å, 1 Ag at 2.81 Å and 7 Au at 2.82 to 2.96 Å. Au1 has 2 Ge at 2.55 Å (180° apart), 2 Ag at 2.82 Å and 4 Au (2 at 2.86 and 2 at 2.88 Å). Au2 has 2 Ge at 2.62 and 2.69 Å, 4 Au (2 at 2.86, 1 at 2.87 and 1 at 2.96 Å) and 3 Ag (1 at 2.86, 1 at 2.90 and 1 at 2.96 Å). Au3 has 2 Ge at 2.60 and 2.68 Å, 4 Au at 2.87 to 3.10 Å and 3 Ag (1 at 2.92, 1 at 2.95 and 1 at 2.96 Å). Ge has 5 Au at 2.55 to 2.69 Å and 2 Ag at 2.76 and 3.21 Å. The shortest Ge–Ge distance is 3.23 Å.", "The other values and the later notes are of the crystal, and not of that form.", "No lower state came from starting with parallel spins."]}, "run_times": {"relaxation_and_ground_state": ["The learned potential PET-MAD, first guess at the structure, which DFT may not use (9 atoms): 13 s on 4 vCPUs (Intel Xeon).", "r²SCAN single point, 4 runs (9 atoms): from 20 s (192 k-points, light settings) to 33 s (60 k-points, spin-polarised) on 4 vCPUs (Intel Xeon), summing to 1.7 min.", "r²SCAN single point, 6 runs (9 atoms): from 6 s (192 k-points, spin-polarised, light settings) to 24 s (594 k-points) on 16 vCPUs, summing to 94 s.", "r²SCAN relaxation, 6 runs (9 atoms): from 11 s (90 k-points, 4 steps) to 71 s (280 k-points, 7 steps) on 16 vCPUs, summing to 3.1 min.", "r²SCAN single point with band energies (9 atoms, 315 k-points, bands at 676 k-points): 29 s on 16 vCPUs (AMD EPYC).", "r²SCAN single point with density of states (9 atoms, 120 k-points, 960-point k-mesh for the density of states): 10 s on 16 vCPUs (AMD EPYC).", "r²SCAN+SOC single point with density of states (9 atoms, 120 k-points, 960-point k-mesh for the density of states): 62 s on 16 vCPUs (AMD EPYC).", "Together these used 1.8 vCPU-hours."]}}